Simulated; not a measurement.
{"material": "amorphous Ti₈₀Si₁₅Ba₅ oxide", "family": "optical oxide films and glasses", "design": {"base": "Ti", "second": "Si", "second_percent": 15, "third": "Ba", "third_percent": 5, "fourth": null, "fourth_percent": 0}, "nominal_atomic_percent": {"Ba": 1.69, "O": 66.1, "Si": 5.08, "Ti": 27.12}, "method": "The learned potential PET-MAD-S 1.6 cooled 6 melts of about 99 atoms (starting temperature 2700 to 3200 K) at 60 to 71 K/ps, with its pressure corrected to DFT's, to 45% of their starting temperature, and then to 300 K in a few ps. r²SCAN+rVV10 then relaxed each glass's atoms and volume at 0 K. Springs kept the hot anions from pairing. So fast a quench leaves more disorder than a real glass has, and the composition may really crystallise or unmix. VASP then calculated the cells in r²SCAN+rVV10 at one k-point, without spin. A cell counts as relaxed if no force is over 0.15 eV/Å. A learned potential proposes how the ions follow a strain or a field, and directions in which it slides are pinned. That can leave one cell's modulus a fifth too high. The moduli are Voigt's averages, an upper bound. Neighbours are counted within 1.32 times the cation's usual distance to its three nearest anions, and their means are over the cations. The mean bond length averages each kind of bond's median. The formation energy is from the elements' crystals and molecules, whose runs had their own cutoff and k-meshes, with no correction. The electrons' responses are plain r²SCAN's. The spectrum is of independent electrons on a finer mesh, with the empty bands raised by HSE06's shift. Tauc's line is fitted where α is 30,000 to 200,000 per cm, and no gap is given where it ends well below the cells' lowest transitions. The index is at 633 nm, from ε∞ in a finite field, with that spectrum's dispersion.", "check_against_measurements": {"summary": "Against measurements on dense films and bulk glasses of oxides and oxynitrides, this method's mean error, and its root-mean-square error in a change, were: density 1% low and 5% (45 cases); Young's modulus 18% low and 21% (29 cases); index 1% high and 3% (34 cases); dielectric constant κ 3% low and 37% (76 cases); Tauc gap 13% low and 23% (31 cases, and 1 with no value). Over amorphous materials of all sorts, they were 1% high and 2% for 50 bond lengths, and 1% high and 13% for 53 coordination numbers. No formation energy or thermal conductivity was compared.", "properties": {"density": {"bar": "met", "least_change_taken_as_resolved": "12%"}, "Young's modulus": {"bar": "missed, with an error in a change of 21% (23% among films), against a bar of 11% and 64% for predicting no change", "least_change_taken_as_resolved": "26%"}, "refractive index": {"bar": "missed, with an error in a change of 4.1% among films, against a bar of 3.5% and 19% for predicting no change", "least_change_taken_as_resolved": "7%"}, "dielectric constant κ": {"bar": "missed, with an error in a change of 37% (45% among films), against a bar of 15% and 90% for predicting no change", "least_change_taken_as_resolved": "57%"}, "Tauc gap": {"bar": "missed, with an error in a change of 23%, against a bar of 9% and 39% for predicting no change", "least_change_taken_as_resolved": "26%"}, "mean bond length": {"bar": "missed, with an error in a change of 2.7% among films, against a bar of 2% and 22% for predicting no change", "least_change_taken_as_resolved": "4%"}, "mean coordination number": {"bar": "missed, with an error in a change of 13% (15% among films), against a bar of 10% and 69% for predicting no change", "least_change_taken_as_resolved": "17%"}}}, "density_g_per_cm3": {"mean": 3.813, "standard_error": 0.052, "cells": 6}, "youngs_modulus_gpa": {"mean": 107.126, "standard_error": 4.169, "cells": 6}, "refractive_index": {"mean": 2.246, "standard_error": 0.02, "cells": 4}, "static_dielectric_constant": {"mean": 22.034, "standard_error": 1.36, "cells": 4}, "tauc_gap_ev": {"mean": 4.03, "standard_error": 0.061, "cells": 4}, "mean_coordination": {"mean": 5.535, "standard_error": 0.079, "cells": 6}, "mean_bond_length_angstrom": {"mean": 1.981, "standard_error": 0.009, "cells": 6}, "formation_energy_ev_per_atom": {"mean": -3.253, "standard_error": 0.006, "cells": 6}, "reuss_lower_bound_on_youngs_modulus_gpa": 95.515, "neighbours": {"Ba": {"O": {"number": 10.2, "median_distance_angstrom": 2.921}}, "O": {"Ba": {"number": 0.259, "median_distance_angstrom": 2.921}, "Si": {"number": 0.307, "median_distance_angstrom": 1.628}, "Ti": {"number": 2.272, "median_distance_angstrom": 1.921}}, "Si": {"O": {"number": 4.033, "median_distance_angstrom": 1.628}}, "Ti": {"O": {"number": 5.525, "median_distance_angstrom": 1.921}}}, "spectrum": {"note": "Near and below the gap it includes the defect states that so fast a quench leaves.", "photon_energy_ev": [3.0, 3.5, 4.0, 4.5, 5.0, 5.5, 6.0, 6.5, 7.0], "epsilon_2": [0.0, 0.0, 0.035, 0.782, 3.162, 5.588, 6.24, 5.758, 5.024]}, "notes_on_the_results": {"remarks": ["HSE06's highest filled and lowest empty levels at Γ, which may be a defect's, lie 4.01, 4.21, 4.02, 4.00 eV apart in the cells. It puts the six levels on each side of the gap 1.20 eV further apart, on average, than r²SCAN does.", "Tauc's line is fitted to the cells' mean r²SCAN spectrum of independent electrons, raised by that much, where α is 30,000 to 200,000 cm⁻¹. α first reaches 10,000 cm⁻¹ at 4.15 eV and 100,000 cm⁻¹ at 4.65 eV.", "The cells' own indices are 2.230, 2.199, 2.256, 2.295, and those cells' mean density is 3.844 g/cm³."]}, "run_times": ["melt and quench on the learned potential PET-MAD-S 1.6 (with VASP's single points, to correct its pressure), 6 runs (98 to 100 atoms): 6,156 to 8,752 s each on 4 vCPUs (AMD EPYC, Intel Xeon).", "r²SCAN+rVV10 relaxation in VASP, 6 runs (98 to 100 atoms): 592 to 2,189 s each on 16 vCPUs (AMD EPYC).", "r²SCAN response to a field in VASP, 4 runs (98 to 100 atoms): 1,419 to 2,280 s each on 16 vCPUs (AMD EPYC, Intel Xeon).", "r²SCAN+rVV10 force constants in VASP, 4 runs (98 to 100 atoms): 789 to 2,385 s each on 16 vCPUs (AMD EPYC).", "r²SCAN+rVV10 elastic constants in VASP, 6 runs (98 to 100 atoms): 1,626 to 3,113 s each on 16 vCPUs (AMD EPYC, Intel Xeon).", "HSE06 levels in VASP, 4 runs (98 to 100 atoms): 257 to 461 s each on 16 vCPUs (AMD EPYC).", "r²SCAN optical spectrum in VASP, 4 runs (98 to 100 atoms): 552 to 1,587 s each on 16 vCPUs (AMD EPYC, Intel Xeon)."]}